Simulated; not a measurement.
{"title": "Co-reactant's ligand exchange, on α-cristobalite SiO₂(101) with 4.9 single silanols per nm²: first SiMe₂(NMe₂)₂ binds at O–H and loses NMe₂ as HNMe₂; and in this step H₂O replaces the grafted group's NMe₂ with OH, releasing HNMe₂", "sort": "co-reactant's ligand exchange", "process": "Steps of this sort occur in a co-reactant's half-cycle of atomic layer deposition. These molecules and this surface are one of many combinations that were calculated for comparison, and need not be a working process.", "equation": "O–SiMe₂(NMe₂)* + H₂O → O–SiMe₂(OH)* + HNMe₂", "notation": "A star marks what is bound to the surface. The atoms before a grafted atom count the surface's hydrogens that its ligands have taken, and it may be bonded to more. Me is methyl and NMe₂ is dimethylamido.", "surface": "α-cristobalite SiO₂(101) with 4.9 single silanols per nm², carrying the product of O–H* + SiMe₂(NMe₂)₂ → O–SiMe₂(NMe₂)* + HNMe₂. Its Si atom is bonded to one O of the face's own", "molecules": ["SiMe₂(NMe₂)₂, bis(dimethylamino)dimethylsilane", "H₂O, water", "HNMe₂, dimethylamine"], "series": [{"series": "on several surfaces: first SiMe₂(NMe₂)₂ binds at X–H and loses NMe₂ as HNMe₂; and in this step H₂O replaces the grafted group's NMe₂ with OH, releasing HNMe₂", "what_changes": "the surface", "here": "α-cristobalite SiO₂(101) with 4.9 single silanols per nm²"}, {"series": "on α-cristobalite SiO₂(101) with 4.9 single silanols per nm²: first SiMe₂L₂ binds at O–H and loses L as HL; and in this step H₂O replaces the grafted group's L with OH, releasing HL", "what_changes": "the ligand L", "here": "NMe₂"}, {"series": "on α-cristobalite SiO₂(101) with 4.9 single silanols per nm²: first a precursor of Si binds at O–H and loses NMe₂ as HNMe₂; and in this step H₂O replaces the grafted group's NMe₂ with OH, releasing HNMe₂", "what_changes": "the rest of the precursor", "here": "SiMe₂(NMe₂)₂"}, {"series": "on α-cristobalite SiO₂(101) with 4.9 single silanols per nm²: first SiMe₂(NMe₂)₂ binds at O–H and loses NMe₂ as HNMe₂; and in this step H₂O replaces the grafted group's L with OH, releasing HL", "what_changes": "which ligand L reacts", "here": "NMe₂"}, {"series": "on α-cristobalite SiO₂(101) with 4.9 single silanols per nm²: first SiMe₂(NMe₂)₂ binds at O–H and loses NMe₂ as HNMe₂; and in this step HY replaces the grafted group's NMe₂ with Y, releasing HNMe₂", "what_changes": "the molecule HY", "here": "H₂O"}, {"series": "on α-cristobalite SiO₂(101) with 4.9 single silanols per nm²: first SiMe₂(NMe₂)₂ binds at O–H and loses NMe₂ as HNMe₂; and in this step H₂O replaces the grafted group's NMe₂ with OH, releasing HNMe₂, with or without a helper, whose own adsorption counts in energies from the gas", "what_changes": "the helping molecule", "here": "none"}], "method": {"slab": "The slab was cut from the bulk crystal, with two sheets of tetrahedra. Its lowest layers are held at the bulk's places, and their cut bonds are capped with H. Its top was annealed with the learned potential PET-MAD-S 1.6, and r²SCAN+rVV10 then chose among several forms. The cell has r²SCAN+rVV10's own lattice constants. For this record DFT relaxed all but the 40 held atoms of the slab's 129 (Si₃₃C₄H₂₇NO₆₄), in a periodic cell of 12.86 by 12.86 Å at 99° (1.63 nm²) that is 27.5 Å high.", "dft": "Plane-wave PAW DFT in our DFT code, with a cutoff of 540 eV (around which the plane waves fade out), the Γ point alone, Gaussian smearing of 0.01 eV and a dipole correction. Each gas is one molecule in a box, at the same cutoff. Structures were converged on r²SCAN+rVV10's own forces, to 0.03 eV/Å unless a doubt says otherwise, by our optimiser, in which a learned potential only chooses the next point. Each energy is then a single point with a search for lower electronic states, magnetic ones included. The values in HSE06-D3(BJ), rev-vdW-DF2, RPBE and ωB97M-V are such single points on r²SCAN+rVV10's structures, and not those methods' own minima or saddles. RPBE has no dispersion term, so can put a state that dispersion binds, as it does a large adsorbed molecule, far too high.", "search": "Paths were searched with the potential PET-MAD (PET-MAD-S 1.6, learned from r²SCAN without spin), with D3(BJ) added. From 3 choices of reacting atoms it relaxed 202 poses with the bonds half made, tried to climb from 22 of them to saddles, and drove the bonds from 20 other starts, and found 25 paths, repeats included. The choices were of these sorts: at the grafted Si, with the molecule's hydrogen going straight to the NMe₂; at the grafted Si, with the molecule's proton passed on by an OH bonded to one Si. A second learned potential made 139 further searches for saddles and relaxed 200 poses of the adsorbed gas. 6 of the lowest paths were then tried in DFT. The record gives one that runs downhill from the gas if there is one, and otherwise the lowest, preferring those without side reactions. Each saddle has a negative curvature in DFT, and was followed down on both sides. A lower path, or another reaction altogether, may exist. Any barrier between the gas and the path's start wasn't searched for in DFT.", "clusters": "A value “on a cluster” is the slab's in ωB97M-V, plus the named method's less ωB97M-V's on C4H19NO3Si2, which is cut from each structure around the reacting atoms, with H on its 4 cut bonds. A gas is its own cluster. Those runs are our DFT code's, all-electron and scalar-relativistic, with the functionals in x2c-TZVPPall with added diffuse functions, and with no counterpoise correction. CCSD(T) is on restricted Hartree–Fock orbitals, with a frozen core and frozen natural orbitals, in x2c-TZVPPall, and MP2 adds the step to x2c-QZVPPall with diffuse functions, without extrapolating. Whatever the cluster leaves out, such as most of a molecule's binding by dispersion, stays the hybrid's. As a test of the cut, the change from r²SCAN+rVV10 to ωB97M-V in the barrier differs by 0.01 eV between cluster and slab, or 1% of that value.", "zero_point_terms": "They are harmonic, from the vibrations of 13 atoms at and around the reacting bonds, with all the others held. Each is for r²SCAN+rVV10's own states, and needn't suit a method whose value is between others. None is given for a value whose free molecule isn't wholly among those atoms.", "warnings": "The optimiser's points go through the program's interface for dynamics, which can warn of a trajectory's energy whenever the search jumps to an unrelated structure. A real change of electronic state at a given structure shows against its single point, and is then listed as a doubt."}, "known_errors": ["This sort of step missed our check against measurements. Against 4 measured apparent activation energies, of silanes with silica's OH and of water with Al–CH₃, with zero-point terms added, r²SCAN+rVV10 was off by 0.27 eV on average (31% of their mean size), and too low in 2. On the same structures the error was 0.26 eV (30%) in HSE06-D3(BJ), 0.28 eV (33%) in rev-vdW-DF2, 0.48 eV (56%) in RPBE. Of 5 differences over 0.3 eV between those cases, r²SCAN+rVV10 had the right sign in 3, and was off by 0.45 eV (55%) on average. One reference was measured in supercritical CO₂, and one is our slope through two measured rates. No barrier of a metal precursor, or on a nitride, was checked. As a rough test of energies, one molecule's ligand exchanges in r²SCAN+rVV10 released this share of a whole cycle's measured heat, which includes the film's condensation: 72% for Al₂O₃.", "In 97 random steps of this kind, searched with one potential, a second search with twice the tries found a path more than 0.1 eV lower, or one with no barrier, in 16, where barriers averaged 0.9 eV. Three slower ones hadn't ended, and neither search can find a mechanism that wasn't among its routes.", "On our structures, mostly of non-metals, VASP's single points repeated 133 of r²SCAN+rVV10's barriers to 0.008 eV on average (1% of their mean size), and 159 reaction energies to 0.012 eV (1%). A finer k-mesh moved such values by under 0.01 eV on average (under 1%), and by 0.17 eV at most.", "Energies are electronic ones, extrapolated to no smearing, with no zero-point, thermal or entropy terms and no spin–orbit coupling. They hold for this slab and coverage, and the slab's size wasn't varied for this case."], "doubts": ["Some of these results are doubtful; see the notes after them."], "reacting_bonds": {"site_and_mechanism": "at the grafted Si, with the molecule's proton passed on by an OH bonded to one Si", "bonds_to_form": ["Si112–O130", "H131–O98", "H102–N122"], "bonds_to_break": ["O130–H131", "O98–H102"], "bonds_free_to_break_or_stay": ["Si112–N122"]}, "outcome": "Two saddles were found on the path.", "values": [{"quantity": "barrier", "definition": "The energy of saddle 2 less that of the adsorbed complex. It's the path's largest rise from a minimum to a later saddle. The path itself starts 0.46 eV above the latter, and no barrier between those two was calculated.", "eV": {"r²SCAN+rVV10": 0.89, "CCSD(T) on a cluster": 1.0, "HSE06-D3(BJ)": 1.04, "rev-vdW-DF2": 0.9, "RPBE": 1.06, "ωB97M-V": 0.96}, "agreement": "The slab's 4 methods with dispersion span 0.15 eV, or 17% of r²SCAN+rVV10's value.", "zero_point_term_to_add_eV": {"r²SCAN+rVV10": 0.01}}, {"quantity": "saddle's energy from the gas", "definition": "The energy of saddle 2 less that of the reactants apart. It's negative where the saddle lies below the gas's level.", "eV": {"r²SCAN+rVV10": 0.14, "CCSD(T) on a cluster": 0.31, "HSE06-D3(BJ)": 0.29, "rev-vdW-DF2": 0.2, "RPBE": 0.71, "ωB97M-V": 0.27}, "agreement": "The slab's 4 methods with dispersion agree on the sign, and span 0.15 eV, or 107% of r²SCAN+rVV10's value. RPBE, without dispersion, has the same sign as r²SCAN+rVV10.", "zero_point_term_to_add_eV": {"r²SCAN+rVV10": 0.12}}, {"quantity": "reverse barrier", "definition": "The energy of saddle 2 less that of the path's end. It's the largest such rise on the way back from the path's end.", "eV": {"r²SCAN+rVV10": 0.6, "CCSD(T) on a cluster": 0.72, "HSE06-D3(BJ)": 0.68, "rev-vdW-DF2": 0.55, "RPBE": 1.0, "ωB97M-V": 0.72}, "agreement": "The slab's 4 methods with dispersion span 0.17 eV, or 28% of r²SCAN+rVV10's value.", "zero_point_term_to_add_eV": {"r²SCAN+rVV10": -0.06}}, {"quantity": "adsorption energy", "definition": "The energy of the adsorbed complex less that of the reactants apart. It's negative where the gas binds, before it reacts. Only places near the reacting sites were searched.", "eV": {"r²SCAN+rVV10": -0.76, "CCSD(T) on a cluster": -0.69, "HSE06-D3(BJ)": -0.75, "rev-vdW-DF2": -0.69, "RPBE": -0.36, "ωB97M-V": -0.69}, "agreement": "The slab's 4 methods with dispersion agree on the sign, and span 0.07 eV, or 9% of r²SCAN+rVV10's value. RPBE, without dispersion, has the same sign as r²SCAN+rVV10.", "zero_point_term_to_add_eV": {"r²SCAN+rVV10": 0.11}}, {"quantity": "reaction energy", "definition": "The energy of the products apart less that of the reactants apart. It's negative where the step releases energy. The surface after was relaxed from this path's end, and may not be in its lowest form.", "eV": {"r²SCAN+rVV10": -0.19, "CCSD(T) on a cluster": -0.13, "HSE06-D3(BJ)": -0.14, "rev-vdW-DF2": -0.11, "RPBE": -0.46, "ωB97M-V": -0.16}, "agreement": "The slab's 4 methods with dispersion agree on the sign, and span 0.08 eV, or 42% of r²SCAN+rVV10's value. RPBE, without dispersion, has the same sign as r²SCAN+rVV10."}, {"quantity": "reaction energy to the lowest product found", "definition": "The same equation's energy, to the lowest product of a separate search over sites and conformers, which a learned potential proposed and DFT relaxed. No path to that product was calculated. This case's series take this value. Its route or site, before it relaxed: at the grafted Si, with the molecule's hydrogen going straight to the NMe₂. In it Si112 is bonded to O105, O130, C113 and C117; O130 is bonded to H132 and Si112.", "eV": {"r²SCAN+rVV10": -0.47, "HSE06-D3(BJ)": -0.43, "rev-vdW-DF2": -0.39, "RPBE": -0.76, "ωB97M-V": -0.47}, "agreement": "The slab's 4 methods with dispersion agree on the sign, and span 0.08 eV, or 17% of r²SCAN+rVV10's value. RPBE, without dispersion, has the same sign as r²SCAN+rVV10."}, {"quantity": "reaction energy before anything leaves", "definition": "The energy of the path's end less that of the reactants apart.", "eV": {"r²SCAN+rVV10": -0.46, "CCSD(T) on a cluster": -0.4, "HSE06-D3(BJ)": -0.39, "rev-vdW-DF2": -0.34, "RPBE": -0.29, "ωB97M-V": -0.45}, "agreement": "The slab's 4 methods with dispersion agree on the sign, and span 0.12 eV, or 26% of r²SCAN+rVV10's value. RPBE, without dispersion, has the same sign as r²SCAN+rVV10.", "zero_point_term_to_add_eV": {"r²SCAN+rVV10": 0.18}}, {"quantity": "desorption energy of what leaves", "definition": "The energy of the products apart less that of the path's end. It includes the surface's relaxation afterwards, and no barrier to it was searched for.", "eV": {"r²SCAN+rVV10": 0.27, "CCSD(T) on a cluster": 0.27, "HSE06-D3(BJ)": 0.25, "rev-vdW-DF2": 0.23, "RPBE": -0.17, "ωB97M-V": 0.28}, "agreement": "The slab's 4 methods with dispersion agree on the sign, and span 0.05 eV, or 19% of r²SCAN+rVV10's value. RPBE, without dispersion, has the opposite sign to r²SCAN+rVV10."}], "notes": ["Where two minima follow each other on the path, the saddle between them wasn't located. They can differ in conformation or in bonding.", "No rate is given, since the barrier or the vibrations that were calculated don't support one."], "states": {"about": "All of these are r²SCAN+rVV10's, unless a key names another method. An atom's number is its place in the cell, and a bonded neighbour is any atom within about 1.3 times the sum of the covalent radii, which at a saddle can be a mere contact. Energies count from the surface before the step, with any arriving gas far away. An imaginary wavenumber is from DFT's curvature along a direction that the optimiser's model gave, so its size is a lower limit. Stiff vibrations are the harmonic ones above 1300 cm⁻¹, of the atoms around the reacting bonds alone. A slab's gap and edges are those of the whole thin slab at its k-points, surface states and underside included, so they aren't the material's own. Where a molecule has no bound empty level, its LUMO is a state of its box. The dipole is the whole cell's, and is positive where its positive end is on top.", "in_order": [{"state": "the surface before the step", "is": "a minimum", "lengths_Å": {"H102–N122": 1.59, "O98–H102": 1.03, "Si112–N122": 1.76}, "stiff_vibrations_per_cm": [2486], "bonded_neighbours_Å": {"O98": "H102 1.03, Si74 1.61", "H102": "O98 1.03", "Si112": "O105 1.64, N122 1.76, C113 1.85, C117 1.85", "N122": "C121 1.47, C123 1.47, Si112 1.76"}, "bader_charges_e": {"O98": -1.52, "H102": 0.63, "Si112": 3.11, "N122": -1.48}, "gap_eV": {"r²SCAN+rVV10": 5.12, "HSE06-D3(BJ)": 5.95}, "band_edges_from_the_vacuum_eV": {"r²SCAN+rVV10": {"highest_filled": -6.12, "lowest_empty": -1.0}, "HSE06-D3(BJ)": {"highest_filled": -6.81, "lowest_empty": -0.86}}, "dipole_e_Å": 0.48}, {"state": "the arriving gas", "is": "a molecule of H₂O", "lengths_Å": {"O130–H131": 0.96}, "stiff_vibrations_per_cm": [1642, 3811, 3913], "bonded_neighbours_Å": {"O130": "H131 0.96, H132 0.96", "H131": "O130 0.96"}, "bader_charges_e": {"O130": -1.13, "H131": 0.57}, "homo_lumo_gap_eV": {"r²SCAN+rVV10": 7.22, "HSE06-D3(BJ)": 7.97}}, {"state": "the adsorbed complex", "is": "a minimum off the path, the lowest that was found with the gas whole, which may lie at another site", "energy_eV": -0.76, "lengths_Å": {"O130–H131": 0.99, "H131–O98": 1.7, "O130–H104": 1.78}, "stiff_vibrations_per_cm": [1667, 2497, 3261, 3868], "bonded_neighbours_Å": {"O98": "H102 1.03, Si74 1.62", "H104": "O100 0.98", "O130": "H132 0.96, H131 0.99", "H131": "O130 0.99"}, "bader_charges_e": {"O98": -1.51, "H104": 0.65, "O130": -1.22, "H131": 0.65, "sum over the atoms from the gas": 0.01}, "gap_eV": {"r²SCAN+rVV10": 5.29, "HSE06-D3(BJ)": 5.99}, "dipole_e_Å": 0.7}, {"state": "the path's start", "is": "a minimum", "energy_eV": -0.3, "lengths_Å": {"Si112–O130": 3.27, "H131–O98": 1.72, "H102–N122": 1.63, "O130–H131": 0.98, "O98–H102": 1.03, "Si112–N122": 1.78}}, {"state": "saddle 1", "is": "a saddle", "energy_eV": -0.26, "lengths_Å": {"Si112–O130": 3.22, "H131–O98": 1.6, "H102–N122": 1.27, "O130–H131": 1.0, "O98–H102": 1.22, "Si112–N122": 1.82}, "angles_deg": {"H131–O130–Si112": 84, "N122–Si112–O130": 68, "O130–H131–O98": 168, "H102–O98–H131": 80, "O98–H102–N122": 171, "Si112–N122–H102": 112}, "imaginary_wavenumber_per_cm": 532, "stiff_vibrations_per_cm": [1446, 1597, 1672, 3060, 3753], "bonded_neighbours_Å": {"O98": "H102 1.22, Si74 1.59", "H102": "O98 1.22, N122 1.27", "Si112": "O105 1.63, N122 1.82, C113 1.85, C117 1.85", "N122": "H102 1.27, C121 1.48, C123 1.48, Si112 1.82", "O130": "H132 0.97, H131 1.00", "H131": "O130 1.00"}, "bader_charges_e": {"O98": -1.53, "H102": 0.58, "Si112": 3.1, "N122": -1.44, "O130": -1.23, "H131": 0.64}, "gap_eV": {"r²SCAN+rVV10": 5.79, "HSE06-D3(BJ)": 6.65}, "dipole_e_Å": 0.59}, {"state": "intermediate 1", "is": "a minimum", "energy_eV": -0.28, "lengths_Å": {"Si112–O130": 3.21, "H131–O98": 1.51, "H102–N122": 1.12, "O130–H131": 1.02, "O98–H102": 1.45, "Si112–N122": 1.85}}, {"state": "saddle 2", "is": "a saddle", "energy_eV": 0.14, "lengths_Å": {"Si112–O130": 2.22, "H131–O98": 1.1, "H102–N122": 1.04, "O130–H131": 1.35, "O98–H102": 1.73, "Si112–N122": 1.91}, "angles_deg": {"H131–O130–Si112": 109, "N122–Si112–O130": 77, "O130–H131–O98": 167, "H102–O98–H131": 71, "O98–H102–N122": 168, "Si112–N122–H102": 106}, "imaginary_wavenumber_per_cm": 156, "stiff_vibrations_per_cm": [1381, 1411, 1545, 1714, 3083, 3740], "bonded_neighbours_Å": {"O98": "H131 1.10, Si74 1.60", "H102": "N122 1.04", "Si112": "O105 1.65, O130 2.22, C113 1.87, C117 1.89, N122 1.91", "N122": "H102 1.04, C121 1.48, C123 1.49, Si112 1.91", "O130": "H132 0.96, Si112 2.22", "H131": "O98 1.10"}, "bader_charges_e": {"O98": -1.53, "H102": 0.49, "Si112": 3.09, "N122": -1.33, "O130": -1.29, "H131": 0.64}, "gap_eV": {"r²SCAN+rVV10": 5.65, "HSE06-D3(BJ)": 6.42}, "dipole_e_Å": 0.64}, {"state": "intermediate 2", "is": "a minimum", "energy_eV": 0.09, "lengths_Å": {"Si112–O130": 1.9, "H131–O98": 1.01, "H102–N122": 1.02, "O130–H131": 1.55, "O98–H102": 1.86, "Si112–N122": 1.98}}, {"state": "the path's end", "is": "a minimum", "energy_eV": -0.46, "lengths_Å": {"Si112–O130": 1.69, "H131–O98": 0.97, "H102–N122": 1.01, "O130–H131": 1.81, "O98–H102": 4.54, "Si112–N122": 3.09}, "stiff_vibrations_per_cm": [1476, 3498, 3502, 3557], "bonded_neighbours_Å": {"O98": "H131 0.97, Si74 1.61", "H102": "N122 1.01", "Si112": "O105 1.66, O130 1.69, C117 1.84, C113 1.85", "N122": "H102 1.01, C121 1.45, C123 1.46", "O130": "H132 0.98, Si112 1.69", "H131": "O98 0.97"}, "bader_charges_e": {"O98": -1.49, "H102": 0.34, "Si112": 3.13, "N122": -1.04, "O130": -1.45, "H131": 0.64}, "gap_eV": {"r²SCAN+rVV10": 4.57, "HSE06-D3(BJ)": 5.47}, "dipole_e_Å": 0.38}, {"state": "the surface after the step", "is": "a minimum", "lengths_Å": {"Si112–O130": 1.69, "H131–O98": 0.97, "O130–H131": 1.83}, "stiff_vibrations_per_cm": [3541, 3591], "bonded_neighbours_Å": {"O98": "H131 0.97, Si74 1.61", "Si112": "O105 1.64, O130 1.69, C117 1.84, C113 1.85", "O130": "H132 0.97, Si112 1.69", "H131": "O98 0.97"}, "bader_charges_e": {"O98": -1.49, "Si112": 3.14, "O130": -1.45, "H131": 0.64}, "gap_eV": {"r²SCAN+rVV10": 6.29, "HSE06-D3(BJ)": 7.15}, "band_edges_from_the_vacuum_eV": {"r²SCAN+rVV10": {"highest_filled": -7.52, "lowest_empty": -1.23}, "HSE06-D3(BJ)": {"highest_filled": -8.22, "lowest_empty": -1.06}}, "dipole_e_Å": 0.21}, {"state": "the leaving gas", "is": "a molecule of C₂H₇N", "lengths_Å": {"H102–N122": 1.01}, "stiff_vibrations_per_cm": [1477, 3517], "bonded_neighbours_Å": {"H102": "N122 1.01", "N122": "H102 1.01, C121 1.45, C123 1.45"}, "bader_charges_e": {"H102": 0.34, "N122": -1.03}, "homo_lumo_gap_eV": {"r²SCAN+rVV10": 5.15, "HSE06-D3(BJ)": 5.61}}]}, "structures": {"about": "Positions in Å of the reacting groups and the atoms that hold them, with the vacuum along +z. The slab is periodic in its plane, so two bonded atoms may be printed a cell apart. The minima and saddles are r²SCAN+rVV10's.", "the path's start": "Si74 1.22 10.60 12.47; O98 1.40 11.13 13.99; H102 2.11 10.78 14.65; O105 4.87 11.58 14.20; Si112 4.68 11.13 15.77; C113 4.91 12.61 16.87; C117 5.97 9.88 16.25; C121 2.23 10.94 17.04; N122 3.05 10.44 15.93; C123 2.93 8.97 15.85; H124 2.28 12.02 17.09; H125 2.53 10.52 18.00; H126 1.18 10.66 16.87; H127 3.53 8.58 15.03; H128 1.88 8.71 15.67; H129 3.25 8.48 16.78; O130 2.43 13.38 15.03; H131 1.97 12.62 14.62; H132 3.14 13.55 14.40", "saddle 1": "Si74 1.23 10.63 12.51; O98 1.44 11.15 14.00; H102 2.26 10.78 14.83; O105 4.87 11.59 14.19; Si112 4.65 11.16 15.75; C113 4.82 12.62 16.87; C117 5.87 9.88 16.29; C121 2.17 10.92 16.99; N122 2.97 10.45 15.84; C123 2.89 8.97 15.75; H124 2.17 12.00 17.03; H125 2.57 10.52 17.93; H126 1.14 10.57 16.87; H127 3.49 8.62 14.92; H128 1.85 8.69 15.59; H129 3.25 8.51 16.67; O130 2.40 13.34 14.99; H131 1.95 12.57 14.54; H132 3.11 13.56 14.37", "saddle 2": "Si74 1.19 10.61 12.43; O98 1.20 11.18 13.92; H102 2.21 10.72 15.24; O105 4.83 11.69 14.22; Si112 4.30 11.80 15.78; C113 4.44 13.39 16.75; C117 5.62 10.75 16.61; C121 1.99 11.12 17.22; N122 2.82 10.64 16.08; C123 3.12 9.19 16.21; H124 1.66 12.13 17.02; H125 2.59 11.09 18.13; H126 1.13 10.47 17.33; H127 3.72 8.87 15.37; H128 2.17 8.65 16.22; H129 3.65 9.01 17.14; O130 2.60 12.91 14.87; H131 1.79 12.04 14.24; H132 3.09 13.31 14.15", "the path's end": "Si74 1.16 10.56 12.41; O98 1.02 11.12 13.92; H102 1.93 13.88 17.40; O105 4.93 11.69 14.25; Si112 4.07 12.05 15.63; C113 5.18 13.08 16.69; C117 3.50 10.45 16.33; C121 2.22 12.91 19.15; N122 1.97 12.92 17.72; C123 0.71 12.26 17.39; H124 3.12 13.48 19.38; H125 2.39 11.87 19.47; H126 1.40 13.31 19.75; H127 0.51 12.34 16.32; H128 -0.15 12.67 17.94; H129 0.79 11.20 17.64; O130 2.81 12.97 14.96; H131 1.64 11.75 14.31; H132 3.11 13.25 14.08"}, "notes_on_the_results": {"doubts": ["The path's start lies 0.46 eV above the adsorbed complex. No path up to it was converged, so a higher saddle may lie there. Or a much easier way may start from that complex."]}, "run_times": ["search for the lowest product with the learned potential PET-MAD and D3(BJ), 2 runs (132 to 139 atoms): 720 to 748 s each on 16 vCPUs (AMD EPYC, Intel Xeon).", "first guesses at the step's saddles with the learned potential PET-MAD and D3(BJ), 2 runs (132 to 139 atoms): 473 s each on 16 vCPUs (AMD EPYC).", "relaxations with a learned potential, and not DFT, 3 runs (122 to 132 atoms): 35 to 60 s each on one shared H100.", "checks of the proposed structures with the learned potential PET-MAD and D3(BJ), 3 runs (132 to 139 atoms): 56 to 396 s each on 8 vCPUs (AMD EPYC, Intel Xeon).", "r²SCAN+rVV10 relaxation in our DFT code, with the learned potential PET-MAD choosing the steps, 15 runs (112 to 132 atoms): 32 to 87 s each on 16 vCPUs (AMD EPYC).", "r²SCAN+rVV10 single point in our DFT code, with a search for lower electronic states, 21 runs (112 to 132 atoms): 43 to 133 s each on 16 vCPUs (AMD EPYC, Intel Xeon).", "r²SCAN+rVV10 relaxation of a molecule in our DFT code, with the learned potential PET-MAD choosing the steps, 4 runs (3 to 27 atoms): 12 to 38 s each on 8 vCPUs (AMD EPYC).", "r²SCAN+rVV10 single point of a molecule in our DFT code, with a search for lower electronic states, 4 runs (3 to 27 atoms): 15 to 40 s each on 8 vCPUs (AMD EPYC).", "search for the step's paths with the learned potential PET-MAD and D3(BJ) (132 atoms): 5,465 s on 16 vCPUs (AMD EPYC).", "searches for saddles and their ends with a learned potential, and not DFT, 3 runs (132 atoms): 8 to 196 s each on one shared H100.", "turning groups about their bonds, with no energies: 3 s on 4 vCPUs (AMD EPYC).", "r²SCAN+rVV10 search for saddles and their ends in our DFT code, with the learned potential PET-MAD choosing the steps, 2 runs (132 atoms): 372 to 1,123 s each on 16 vCPUs (AMD EPYC).", "rev-vdW-DF2 single point in our DFT code, with a search for lower electronic states, 2 runs (122 to 129 atoms): 60 to 66 s each on 16 vCPUs (AMD EPYC).", "RPBE single point in our DFT code, with a search for lower electronic states, 2 runs (122 to 129 atoms): 36 to 40 s each on 16 vCPUs (AMD EPYC).", "HSE06-D3(BJ) single point in our DFT code, with a search for lower electronic states, 2 runs (122 to 129 atoms): 14 s each on one H200.", "ωB97M-V single point in our DFT code, with a search for lower electronic states, 2 runs (122 to 129 atoms): 25 to 28 s each on one H200.", "rev-vdW-DF2 single point of a molecule in our DFT code, with a search for lower electronic states, 2 runs (3 to 10 atoms): 11 to 16 s each on 8 vCPUs (AMD EPYC).", "RPBE single point of a molecule in our DFT code, with a search for lower electronic states, 2 runs (3 to 10 atoms): 6 to 7 s each on 8 vCPUs (AMD EPYC).", "HSE06-D3(BJ) single point of a molecule in our DFT code, with a search for lower electronic states, 2 runs (3 to 10 atoms): 12 to 19 s each on 8 vCPUs (AMD EPYC).", "ωB97M-V single point of a molecule in our DFT code, with a search for lower electronic states, 2 runs (3 to 10 atoms): 34 to 49 s each on 8 vCPUs (AMD EPYC).", "rev-vdW-DF2 single points on 5 structures in our DFT code, with a search for lower electronic states (132 atoms): 331 s on 16 vCPUs (AMD EPYC).", "RPBE single points on 5 structures in our DFT code, with a search for lower electronic states (132 atoms): 200 s on 16 vCPUs (AMD EPYC).", "HSE06-D3(BJ) single points on 5 structures in our DFT code, with a search for lower electronic states (132 atoms): 62 s on one H200.", "ωB97M-V single points on 5 structures in our DFT code, with a search for lower electronic states (132 atoms): 124 s on one H200.", "r²SCAN+rVV10 force constants by finite differences in our DFT code, 6 runs (122 to 132 atoms): 574 to 1,580 s each on 16 vCPUs (AMD EPYC, Intel Xeon).", "r²SCAN+rVV10 force constants by finite differences in our DFT code, 2 runs (3 to 10 atoms): 35 to 103 s each on 8 vCPUs (AMD EPYC).", "single points of a molecule or a capped cluster in HSE06-D3(BJ), ωB97M-V, r²SCAN+rVV10, in a triple-zeta basis, in our DFT code, 8 runs (3 to 29 atoms): 4 to 24 s each on 8 vCPUs (AMD EPYC).", "CCSD(T) of a molecule or a capped cluster in a triple-zeta basis, with MP2 in a quadruple-zeta one, in our DFT code, 2 runs (19 to 26 atoms): 51 to 279 s each on 16 vCPUs (AMD EPYC, Intel Xeon).", "CCSD(T) of a molecule or a capped cluster in a triple-zeta basis, with MP2 in a quadruple-zeta one, in our DFT code, 2 runs (3 to 10 atoms): 4 to 14 s each on 8 vCPUs (AMD EPYC).", "CCSD(T) of a molecule or a capped cluster in a triple-zeta basis, with MP2 in a quadruple-zeta one, in our DFT code, 4 runs (29 atoms): 135 to 193 s each on 32 vCPUs (AMD EPYC, Intel Xeon)."]}